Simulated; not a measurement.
{"formula": "Ba2Au3Sn5", "space_group": "C2/c", "property": "Mössbauer parameters", "of": {"nucleus": "119Sn"}, "method": {"name": "r²SCAN", "program": "dft", "known_error": "In our tests its isomer shifts missed 27 measured ones by 0.12 mm/s on average, and its splittings were typically a quarter off, and too large for tin(II)."}, "notes": ["The parameters are for atoms at rest. Velocities are for the γ ray of 23.87 keV. The splitting has the sign of eQVzz, for the excited level's tabulated quadrupole moment Q of −132 mb (Stone, IAEA, INDC(NDS)-0833, 2021). A site's number counts its element's sites in the structure's order.", "The isomer shift is against CaSnO₃ or SnO₂, from the density at the nucleus by a straight line that is fitted to the measured shifts of 27 sites. How well it ranks similar crystals hasn't been tested.", "Spin–orbit coupling is left out, which can move the gradients at and beside Au and Sn. In our tests it moved some heavy elements' by next to nothing, and Bi's in Bi₂Se₃ by over half."], "structure": {"cell": {"a": 13.248, "b": 13.773, "c": 6.978, "beta": 120.71}, "sites": [["Ba", "8f", 0.2493, 0.1263, 0.2566], ["Au", "4e", 0, 0.0169, 0.25], ["Au", "8f", 0.1271, 0.3748, 0.1374], ["Sn", "4e", 0, 0.2453, 0.25], ["Sn", "4e", 0, 0.5033, 0.25], ["Sn", "4e", 0, 0.7384, 0.25], ["Sn", "8f", 0.1336, 0.1134, 0.6563]], "relaxed_in": "r²SCAN", "starting_structure": "a calculated one from the Alexandria database"}, "values": {"sites": {"Sn1": {"isomer_shift_mm_per_s": 2.34, "quadrupole_splitting_mm_per_s": 1.37, "Vzz_1e21_V_per_m2": -16.6, "asymmetry": 0.02, "Vzz_axis": "at 53° to its shortest bond (to Au)"}, "Sn2": {"isomer_shift_mm_per_s": 2.27, "quadrupole_splitting_mm_per_s": 1.15, "Vzz_1e21_V_per_m2": -13.9, "asymmetry": 0.01, "Vzz_axis": "at 52° to its shortest bond (to Au)"}, "Sn3": {"isomer_shift_mm_per_s": 2.28, "quadrupole_splitting_mm_per_s": 0.9, "Vzz_1e21_V_per_m2": -10.8, "asymmetry": 0.14, "Vzz_axis": "at 55° to its shortest bond (to Au)"}, "Sn4": {"isomer_shift_mm_per_s": 2.03, "quadrupole_splitting_mm_per_s": 0.57, "Vzz_1e21_V_per_m2": -6.73, "asymmetry": 0.39, "Vzz_axis": "at 29° to its shortest bond (to Au)"}}, "mean_isomer_shift_mm_per_s": 2.19}, "ground_state": {"method": "r²SCAN", "program": "dft", "energy_above_hull_meV_per_atom": 0, "magnetic_order": "none"}, "notes_on_the_results": {"notes": ["At Sn4, a coarser mesh of k-points changes the quadrupole splitting by 0.03 mm/s.", "By Löwdin's projections, Sn1's valence shell holds 1.53 s and 2.69 p electrons, of which the p orbital along the axis of Vzz holds 1.04 electrons, and the two across it 0.82 each on average; Sn2's valence shell holds 1.57 s and 2.77 p electrons, of which the p orbital along the axis of Vzz holds 1.05 electrons, and the two across it 0.86 each on average; Sn3's valence shell holds 1.49 s and 2.66 p electrons, of which the p orbital along the axis of Vzz holds 1.00 electrons, and the two across it 0.83 each on average. These counts move charge from anions to cations, so they compare only between sites with like neighbours, and to about 0.03 electron. In our tests such counts followed large changes of a gradient, but not always those of about 10%. In a few test crystals an s electron was worth about +3.6 mm/s of shift, and a p electron −0.4."]}, "run_times": {"this_property": ["r²SCAN single point with electric field gradients, 2 runs (20 atoms): 24 s (168 k-points) and 48 s (360 k-points) on 16 vCPUs (AMD EPYC).", "r²SCAN single point (20 atoms, 168 k-points): 26 s on 16 vCPUs (AMD EPYC).", "Together these used 26 vCPU-minutes."]}}